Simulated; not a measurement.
{"material": "amorphous Tb₀.₆Si₀.₄O₁.₇ on GaN", "family": "amorphous insulators on GaN and silicon carbide", "design": {"channel": "GaN", "host": "Tb", "guest": "Si", "share": 0.4, "nitrogen": 0}, "what": "one periodic stack of amorphous Tb₀.₆Si₀.₄O₁.₇ and GaN(0001), with two interfaces", "formula": "Ga120Tb24H18N120O77Si16", "method": "Quenched from the melt with the learned potential PET-MAD, and partly relaxed in r²SCAN (our DFT code) with the channel's inner planes held. The barriers use this stack's line-up, HSE06 edges for the channel, and dielectric-dependent PBE0 edges for the vibrating glass. The channel is two mirrored halves, whose backs are capped with hydrogen and face each other across a gap.", "check_against_measurements": {"summary": "Barriers for holes were compared with 18 photoemission values from three groups, mostly of simple oxides on GaN. A change of insulator within one group's values was 0.63 eV off, against 1.03 eV for predicting no change, but among the metal oxides alone it was hardly better than predicting no change. Barriers for electrons failed the same check (1.6 eV off, no better than no change), and oxynitrides, the interface's own dipole and the other properties are unchecked.", "properties": {"barrier for holes": {"bar": "missed, with an error in a change of 0.63 eV, where 0.5 was allowed and predicting no change gives 1.03", "least_change_taken_as_resolved": "0.65 eV"}}, "failed": {"barrier for electrons": "an error in a change of 1.63 eV, against a bar of 0.50 and 1.60 for predicting no change"}}, "known_limit": "Against 12 measured cases on GaN and SiC, ten of this method's conduction edges were within about 0.8 eV, as often high as low. MgO's was about 3 eV too low, and that of an oxide of Al and Ti 1.5 eV too high. So a change in the barrier for electrons between insulators was no better than predicting none. Where our DFT code holds a lanthanide's 4f shell in the core, it uses pslibrary's PAW files with an added f projector. That projector was set by agreement with VASP, so a repeat in VASP isn't wholly independent.", "caveats": ["The learned potential treated Tb as Y. DFT has Tb with its 4f shell in the core, so the edges leave out any 4f levels.", "By our own rule, a cell is partly crystallised if its cations' strongest Bragg peak is over half a perfect crystal's. Glassy ones have 0.15 to 0.4 of it, and some lie between.", "The hybrid's gaps of these glasses can miss those of real films by about 2 eV either way. Silica's is 9.9 eV against a measured 8.9 (Afanas'ev and Stesmans, 2000), and MgO's barriers on GaN are 2.3 eV for holes and 0.1 for electrons, against a measured 1.2 and 2.8 (Supardan and colleagues, 2019)."], "quench_ps": 13.8, "partly_crystallised": false, "strongest_bragg_peak_of_the_cations": 0.197, "barriers_ev": {"electrons": 2.405, "holes": 1.055}, "r2scan_gap_at_one_k_point_ev": 2.263, "largest_force_left_ev_angstrom": 0.084, "structure_from_learned_potential": {"lattice_angstrom": [[9.567, 5.524, 0.0], [-9.567, 5.524, 0.0], [0.0, 0.0, 45.594]], "sites_fractional": [["Ga", 0.9953, 0.4963, 0.6204], ["Ga", 0.1683, 0.8425, 0.6168], ["Ga", 0.9962, 0.9986, 0.6122], ["Ga", 0.1702, 0.3288, 0.6182], ["Ga", 0.3289, 0.662, 0.6178], ["Ga", 0.3346, 0.1691, 0.61], ["Ga", 0.5039, 0.5038, 0.6159], ["Ga", 0.6657, 0.8343, 0.6118], ["Ga", 0.4976, 0.9995, 0.6123], ["Ga", 0.6623, 0.3307, 0.6169], ["Ga", 0.8378, 0.6676, 0.6174], ["Ga", 0.834, 0.1692, 0.6147], ["N", 0.1621, 0.6668, 0.6044], ["N", 0.3324, 0.9993, 0.5991], ["N", 0.1641, 0.1642, 0.6001], ["N", 0.3333, 0.4989, 0.6021], ["N", 0.4953, 0.8301, 0.6014], ["N", 0.5041, 0.3386, 0.6005], ["N", 0.6721, 0.6695, 0.6013], ["N", 0.8316, 0.0032, 0.5996], ["N", 0.6674, 0.1682, 0.6013], ["N", 0.8304, 0.4965, 0.6034], ["N", 0.9986, 0.8327, 0.6009], ["N", 0.0039, 0.3356, 0.6037], ["Ga", 0.1656, 0.6663, 0.5602], ["Ga", 0.3322, 0.9986, 0.5572], ["Ga", 0.1659, 0.1672, 0.5576], ["Ga", 0.3332, 0.4998, 0.5593], ["Ga", 0.4983, 0.8319, 0.5582], ["Ga", 0.5021, 0.3354, 0.558], ["Ga", 0.6679, 0.6663, 0.5585], ["Ga", 0.8332, 0.0009, 0.5573], ["Ga", 0.6673, 0.1677, 0.5582], ["Ga", 0.8334, 0.4995, 0.5597], ["Ga", 0.9998, 0.8324, 0.5584], ["Ga", 0.0017, 0.3349, 0.5597], ["N", 0.0, 0.5, 0.5444], ["N", 0.1667, 0.8333, 0.5444], ["N", 0.0, 0.0, 0.5444], ["N", 0.1667, 0.3333, 0.5444], ["N", 0.3333, 0.6667, 0.5444], ["N", 0.3333, 0.1667, 0.5444], ["N", 0.5, 0.5, 0.5444], ["N", 0.6667, 0.8333, 0.5444], ["N", 0.5, 0.0, 0.5444], ["N", 0.6667, 0.3333, 0.5444], ["N", 0.8333, 0.6667, 0.5444], ["N", 0.8333, 0.1667, 0.5444], ["Ga", 0.0, 0.5, 0.5015], ["Ga", 0.1667, 0.8333, 0.5015], ["Ga", 0.0, 0.0, 0.5015], ["Ga", 0.1667, 0.3333, 0.5015], ["Ga", 0.3333, 0.6667, 0.5015], ["Ga", 0.3333, 0.1667, 0.5015], ["Ga", 0.5, 0.5, 0.5015], ["Ga", 0.6667, 0.8333, 0.5015], ["Ga", 0.5, 0.0, 0.5015], ["Ga", 0.6667, 0.3333, 0.5015], ["Ga", 0.8333, 0.6667, 0.5015], ["Ga", 0.8333, 0.1667, 0.5015], ["N", 0.1667, 0.6667, 0.4874], ["N", 0.3333, 1.0, 0.4874], ["N", 0.1667, 0.1667, 0.4874], ["N", 0.3333, 0.5, 0.4874], ["N", 0.5, 0.8333, 0.4874], ["N", 0.5, 0.3333, 0.4874], ["N", 0.6667, 0.6667, 0.4874], ["N", 0.8333, 1.0, 0.4874], ["N", 0.6667, 0.1667, 0.4874], ["N", 0.8333, 0.5, 0.4874], ["N", 0.0, 0.8333, 0.4874], ["N", 1.0, 0.3333, 0.4874], ["Ga", 0.1667, 0.6667, 0.4445], ["Ga", 0.3333, 1.0, 0.4445], ["Ga", 0.1667, 0.1667, 0.4445], ["Ga", 0.3333, 0.5, 0.4445], ["Ga", 0.5, 0.8333, 0.4445], ["Ga", 0.5, 0.3333, 0.4445], ["Ga", 0.6667, 0.6667, 0.4445], ["Ga", 0.8333, 1.0, 0.4445], ["Ga", 0.6667, 0.1667, 0.4445], ["Ga", 0.8333, 0.5, 0.4445], ["Ga", 0.0, 0.8333, 0.4445], ["Ga", 1.0, 0.3333, 0.4445], ["N", 0.0, 0.5, 0.4305], ["N", 0.1667, 0.8333, 0.4305], ["N", 0.0, 0.0, 0.4305], ["N", 0.1667, 0.3333, 0.4305], ["N", 0.3333, 0.6667, 0.4305], ["N", 0.3333, 0.1667, 0.4305], ["N", 0.5, 0.5, 0.4305], ["N", 0.6667, 0.8333, 0.4305], ["N", 0.5, 0.0, 0.4305], ["N", 0.6667, 0.3333, 0.4305], ["N", 0.8333, 0.6667, 0.4305], ["N", 0.8333, 0.1667, 0.4305], ["Ga", 0.0, 0.5, 0.3875], ["Ga", 0.1667, 0.8333, 0.3875], ["Ga", 0.0, 0.0, 0.3875], ["Ga", 0.1667, 0.3333, 0.3875], ["Ga", 0.3333, 0.6667, 0.3875], ["Ga", 0.3333, 0.1667, 0.3875], ["Ga", 0.5, 0.5, 0.3875], ["Ga", 0.6667, 0.8333, 0.3875], ["Ga", 0.5, 0.0, 0.3875], ["Ga", 0.6667, 0.3333, 0.3875], ["Ga", 0.8333, 0.6667, 0.3875], ["Ga", 0.8333, 0.1667, 0.3875], ["N", 0.1667, 0.6667, 0.3735], ["N", 0.3333, 1.0, 0.3735], ["N", 0.1667, 0.1667, 0.3735], ["N", 0.3333, 0.5, 0.3735], ["N", 0.5, 0.8333, 0.3735], ["N", 0.5, 0.3333, 0.3735], ["N", 0.6667, 0.6667, 0.3735], ["N", 0.8333, 1.0, 0.3735], ["N", 0.6667, 0.1667, 0.3735], ["N", 0.8333, 0.5, 0.3735], ["N", 0.0, 0.8333, 0.3735], ["N", 1.0, 0.3333, 0.3735], ["H", 0.3333, 1.0, 0.3511], ["H", 0.1667, 0.1667, 0.3511], ["H", 0.3333, 0.5, 0.3511], ["H", 0.5, 0.8333, 0.3511], ["H", 0.6667, 0.6667, 0.3511], ["H", 0.6667, 0.1667, 0.3511], ["H", 0.8333, 0.5, 0.3511], ["H", 0.0, 0.8333, 0.3511], ["H", 1.0, 0.3333, 0.3511], ["Ga", 0.0029, 0.5004, 0.0017], ["Ga", 0.1723, 0.8331, 0.9999], ["Ga", 0.0017, 0.9992, 0.0044], ["Ga", 0.1665, 0.3316, 0.0004], ["Ga", 0.3341, 0.6629, 0.997], ["Ga", 0.3263, 0.1546, 0.0003], ["Ga", 0.4919, 0.4784, 0.9983], ["Ga", 0.6646, 0.8316, 0.0042], ["Ga", 0.5008, 0.9985, 0.0026], ["Ga", 0.6652, 0.3274, 0.9989], ["Ga", 0.8313, 0.6671, 0.9988], ["Ga", 0.839, 0.1685, 0.9984], ["N", 0.1708, 0.6651, 0.014], ["N", 0.334, 0.9956, 0.0163], ["N", 0.1679, 0.1678, 0.0146], ["N", 0.3358, 0.4972, 0.0125], ["N", 0.496, 0.8277, 0.0144], ["N", 0.4971, 0.3209, 0.0147], ["N", 0.659, 0.6558, 0.0127], ["N", 0.8335, 0.0014, 0.0158], ["N", 0.6722, 0.1657, 0.0134], ["N", 0.8325, 0.5, 0.0122], ["N", 0.0012, 0.8284, 0.0138], ["N", 0.0016, 0.3327, 0.015], ["Ga", 0.1682, 0.667, 0.0567], ["Ga", 0.3331, 0.9996, 0.0579], ["Ga", 0.1681, 0.168, 0.0575], ["Ga", 0.3342, 0.5004, 0.0561], ["Ga", 0.4981, 0.832, 0.0573], ["Ga", 0.4996, 0.3315, 0.057], ["Ga", 0.6653, 0.6638, 0.0566], ["Ga", 0.8335, 0.0017, 0.0579], ["Ga", 0.6682, 0.1672, 0.0566], ["Ga", 0.833, 0.5, 0.0563], ["Ga", 0.0005, 0.8317, 0.057], ["Ga", 0.0001, 0.3327, 0.0572], ["N", 0.0, 0.5, 0.071], ["N", 0.1667, 0.8333, 0.071], ["N", 0.0, 0.0, 0.071], ["N", 0.1667, 0.3333, 0.071], ["N", 0.3333, 0.6667, 0.071], ["N", 0.3333, 0.1667, 0.071], ["N", 0.5, 0.5, 0.071], ["N", 0.6667, 0.8333, 0.071], ["N", 0.5, 0.0, 0.071], ["N", 0.6667, 0.3333, 0.071], ["N", 0.8333, 0.6667, 0.071], ["N", 0.8333, 0.1667, 0.071], ["Ga", 0.0, 0.5, 0.1139], ["Ga", 0.1667, 0.8333, 0.1139], ["Ga", 0.0, 0.0, 0.1139], ["Ga", 0.1667, 0.3333, 0.1139], ["Ga", 0.3333, 0.6667, 0.1139], ["Ga", 0.3333, 0.1667, 0.1139], ["Ga", 0.5, 0.5, 0.1139], ["Ga", 0.6667, 0.8333, 0.1139], ["Ga", 0.5, 0.0, 0.1139], ["Ga", 0.6667, 0.3333, 0.1139], ["Ga", 0.8333, 0.6667, 0.1139], ["Ga", 0.8333, 0.1667, 0.1139], ["N", 0.1667, 0.6667, 0.128], ["N", 0.3333, 1.0, 0.128], ["N", 0.1667, 0.1667, 0.128], ["N", 0.3333, 0.5, 0.128], ["N", 0.5, 0.8333, 0.128], ["N", 0.5, 0.3333, 0.128], ["N", 0.6667, 0.6667, 0.128], ["N", 0.8333, 1.0, 0.128], ["N", 0.6667, 0.1667, 0.128], ["N", 0.8333, 0.5, 0.128], ["N", 0.0, 0.8333, 0.128], ["N", 1.0, 0.3333, 0.128], ["Ga", 0.1667, 0.6667, 0.1709], ["Ga", 0.3333, 1.0, 0.1709], ["Ga", 0.1667, 0.1667, 0.1709], ["Ga", 0.3333, 0.5, 0.1709], ["Ga", 0.5, 0.8333, 0.1709], ["Ga", 0.5, 0.3333, 0.1709], ["Ga", 0.6667, 0.6667, 0.1709], ["Ga", 0.8333, 1.0, 0.1709], ["Ga", 0.6667, 0.1667, 0.1709], ["Ga", 0.8333, 0.5, 0.1709], ["Ga", 0.0, 0.8333, 0.1709], ["Ga", 1.0, 0.3333, 0.1709], ["N", 0.0, 0.5, 0.1849], ["N", 0.1667, 0.8333, 0.1849], ["N", 0.0, 0.0, 0.1849], ["N", 0.1667, 0.3333, 0.1849], ["N", 0.3333, 0.6667, 0.1849], ["N", 0.3333, 0.1667, 0.1849], ["N", 0.5, 0.5, 0.1849], ["N", 0.6667, 0.8333, 0.1849], ["N", 0.5, 0.0, 0.1849], ["N", 0.6667, 0.3333, 0.1849], ["N", 0.8333, 0.6667, 0.1849], ["N", 0.8333, 0.1667, 0.1849], ["Ga", 0.0, 0.5, 0.2279], ["Ga", 0.1667, 0.8333, 0.2279], ["Ga", 0.0, 0.0, 0.2279], ["Ga", 0.1667, 0.3333, 0.2279], ["Ga", 0.3333, 0.6667, 0.2279], ["Ga", 0.3333, 0.1667, 0.2279], ["Ga", 0.5, 0.5, 0.2279], ["Ga", 0.6667, 0.8333, 0.2279], ["Ga", 0.5, 0.0, 0.2279], ["Ga", 0.6667, 0.3333, 0.2279], ["Ga", 0.8333, 0.6667, 0.2279], ["Ga", 0.8333, 0.1667, 0.2279], ["N", 0.1667, 0.6667, 0.2419], ["N", 0.3333, 1.0, 0.2419], ["N", 0.1667, 0.1667, 0.2419], ["N", 0.3333, 0.5, 0.2419], ["N", 0.5, 0.8333, 0.2419], ["N", 0.5, 0.3333, 0.2419], ["N", 0.6667, 0.6667, 0.2419], ["N", 0.8333, 1.0, 0.2419], ["N", 0.6667, 0.1667, 0.2419], ["N", 0.8333, 0.5, 0.2419], ["N", 0.0, 0.8333, 0.2419], ["N", 1.0, 0.3333, 0.2419], ["H", 0.3333, 1.0, 0.2643], ["H", 0.1667, 0.1667, 0.2643], ["H", 0.3333, 0.5, 0.2643], ["H", 0.5, 0.8333, 0.2643], ["H", 0.6667, 0.6667, 0.2643], ["H", 0.6667, 0.1667, 0.2643], ["H", 0.8333, 0.5, 0.2643], ["H", 0.0, 0.8333, 0.2643], ["H", 1.0, 0.3333, 0.2643], ["O", 0.1978, 0.3044, 0.6566], ["O", 0.1642, 0.8823, 0.6559], ["O", 0.6917, 0.3616, 0.7288], ["Si", 0.2971, 0.1496, 0.819], ["O", 0.4947, 0.6704, 0.8418], ["Tb", 0.8245, 0.9364, 0.8586], ["O", 0.8185, 0.7121, 0.9582], ["O", 0.4843, 0.9941, 0.9626], ["Si", 0.3471, 0.99, 0.9461], ["O", 0.5831, 0.4032, 0.8437], ["O", 0.2598, 0.0657, 0.964], ["O", 0.0659, 0.4106, 0.9136], ["Si", 0.5198, 0.3106, 0.9387], ["O", 0.8797, 0.2164, 0.9583], ["Si", 0.8307, 0.0067, 0.6662], ["O", 0.113, 0.2982, 0.7633], ["Si", 0.174, 0.232, 0.87], ["O", 0.3269, 0.8323, 0.7791], ["Tb", 0.1391, 0.7483, 0.8103], ["O", 0.0145, 0.1115, 0.8787], ["Tb", 0.1943, 0.1508, 0.7614], ["O", 0.3506, 0.6613, 0.8943], ["O", 0.6114, 0.4641, 0.7703], ["O", 0.8591, 0.6785, 0.6581], ["O", 0.9703, 0.0083, 0.6532], ["O", 0.6936, 0.8713, 0.9641], ["O", 0.2482, 0.2705, 0.9024], ["Tb", 0.2155, 0.6524, 0.744], ["O", 0.9543, 0.7742, 0.7692], ["O", 0.8471, 0.8954, 0.9167], ["O", 0.3559, 0.8963, 0.9164], ["O", 0.3923, 0.5887, 0.784], ["O", 0.3216, 0.8265, 0.7139], ["Tb", 0.5204, 0.507, 0.8136], ["Si", 0.1027, 0.3154, 0.7276], ["Si", 0.7932, 0.1872, 0.8124], ["O", 0.3126, 0.2912, 0.8036], ["O", 0.5988, 0.869, 0.7598], ["O", 0.4366, 0.3791, 0.9601], ["Si", 0.0203, 0.3552, 0.9473], ["O", 0.8927, 0.6327, 0.8116], ["Tb", 0.5716, 0.653, 0.7497], ["O", 0.7215, 0.0252, 0.8245], ["O", 0.4272, 0.1477, 0.9263], ["O", 0.9986, 0.5896, 0.7256], ["Tb", 0.863, 0.5098, 0.7645], ["Tb", 0.4483, 0.021, 0.7388], ["O", 0.5662, 0.4151, 0.9114], ["Si", 0.8607, 0.7562, 0.8014], ["Tb", 0.36, 0.4788, 0.9252], ["Tb", 0.0437, 0.6972, 0.683], ["O", 0.1892, 0.3674, 0.8538], ["O", 0.9577, 0.9959, 0.7523], ["Si", 0.5504, 0.3622, 0.7409], ["Si", 0.9398, 0.8518, 0.7387], ["O", 0.6866, 0.8651, 0.6529], ["O", 0.4232, 0.2077, 0.7517], ["Si", 0.0342, 0.7833, 0.8789], ["Tb", 0.0965, 0.0673, 0.9239], ["O", 0.0698, 0.5485, 0.7803], ["Si", 0.4716, 0.1434, 0.6665], ["Tb", 0.8036, 0.3071, 0.6914], ["O", 0.9713, 0.9886, 0.9646], ["Tb", 0.1773, 0.6696, 0.9265], ["Tb", 0.7868, 0.0517, 0.7424], ["Tb", 0.4833, 0.847, 0.6838], ["O", 0.6962, 0.7057, 0.7946], ["O", 0.786, 0.7282, 0.7278], ["O", 0.6075, 0.8622, 0.8829], ["O", 0.5163, 0.6903, 0.7054], ["O", 0.4383, 0.1408, 0.8256], ["O", 0.0175, 0.6338, 0.8916], ["O", 0.8243, 0.1457, 0.6566], ["O", 0.3466, 0.6551, 0.9558], ["O", 0.9505, 0.2844, 0.8265], ["Si", 0.5867, 0.2598, 0.843], ["O", 0.2444, 0.1487, 0.8531], ["O", 0.4, 0.1099, 0.6983], ["O", 0.4809, 0.0096, 0.6531], ["O", 0.1537, 0.3371, 0.959], ["O", 0.2009, 0.0212, 0.7979], ["O", 0.573, 0.1794, 0.8729], ["O", 0.3583, 0.1735, 0.6499], ["O", 0.3385, 0.6595, 0.658], ["O", 0.2091, 0.8277, 0.9603], ["O", 0.1544, 0.5841, 0.8351], ["O", 0.7185, 0.2778, 0.8238], ["Tb", 0.699, 0.6957, 0.6821], ["O", 0.4974, 0.4472, 0.7201], ["Tb", 0.0265, 0.4376, 0.8649], ["Tb", 0.3509, 0.4756, 0.6836], ["O", 0.6282, 0.2794, 0.6589], ["O", 0.876, 0.7553, 0.8744], ["O", 0.1208, 0.9069, 0.9041], ["O", 0.5334, 0.53, 0.6555], ["O", 0.9429, 0.2611, 0.718], ["Tb", 0.5026, 0.8237, 0.8027], ["Si", 0.4572, 0.7531, 0.8667], ["Si", 0.8264, 0.8634, 0.9508], ["O", 0.147, 0.8442, 0.8527], ["O", 0.6305, 0.0706, 0.7124], ["O", 0.2076, 0.4774, 0.719], ["O", 0.6485, 0.3318, 0.9592], ["O", 0.8138, 0.9582, 0.6994], ["O", 0.7895, 0.1956, 0.7771], ["Tb", 0.7302, 0.6263, 0.91], ["O", 0.9633, 0.4821, 0.6609], ["O", 0.4082, 0.8508, 0.849], ["Tb", 0.363, 0.0052, 0.8742], ["O", 0.0619, 0.8913, 0.7144], ["Tb", 0.1663, 0.4314, 0.8041], ["Tb", 0.1712, 0.0764, 0.6796], ["Tb", 0.5316, 0.8362, 0.9292], ["O", 0.0292, 0.4981, 0.9614], ["O", 0.915, 0.8904, 0.8218], ["O", 0.1727, 0.2235, 0.7149], ["O", 0.5668, 0.6564, 0.9241]]}, "structure_after_r2scan": {"lattice_angstrom": [[9.567, 5.524, 0.0], [-9.567, 5.524, 0.0], [0.0, 0.0, 45.594]], "sites_fractional": [["Ga", 0.9971, 0.4987, 0.6203], ["Ga", 0.1699, 0.8451, 0.6164], ["Ga", 0.9973, 0.9999, 0.6124], ["Ga", 0.1713, 0.3307, 0.618], ["Ga", 0.3308, 0.6648, 0.6182], ["Ga", 0.3364, 0.1708, 0.6103], ["Ga", 0.5044, 0.5051, 0.6159], ["Ga", 0.6669, 0.8357, 0.6118], ["Ga", 0.4992, 0.0018, 0.6125], ["Ga", 0.6642, 0.3327, 0.6167], ["Ga", 0.8384, 0.669, 0.6169], ["Ga", 0.8349, 0.1705, 0.6146], ["N", 0.1638, 0.6691, 0.6043], ["N", 0.3347, 0.0019, 0.599], ["N", 0.1656, 0.1652, 0.6002], ["N", 0.3343, 0.5011, 0.6022], ["N", 0.497, 0.8325, 0.6014], ["N", 0.5055, 0.3403, 0.6004], ["N", 0.6727, 0.671, 0.6012], ["N", 0.833, 0.0047, 0.5995], ["N", 0.6688, 0.17, 0.6011], ["N", 0.8318, 0.4981, 0.6032], ["N", 0.9996, 0.8345, 0.6007], ["N", 0.0047, 0.337, 0.6035], ["Ga", 0.1659, 0.6666, 0.5604], ["Ga", 0.3325, 0.999, 0.5573], ["Ga", 0.1661, 0.1673, 0.5578], ["Ga", 0.3333, 0.5002, 0.5595], ["Ga", 0.4983, 0.8321, 0.5584], ["Ga", 0.5023, 0.3357, 0.5581], ["Ga", 0.668, 0.6664, 0.5586], ["Ga", 0.8335, 0.0011, 0.5574], ["Ga", 0.6674, 0.1679, 0.5583], ["Ga", 0.8335, 0.4997, 0.5597], ["Ga", 0.9998, 0.8327, 0.5584], ["Ga", 0.0018, 0.3352, 0.5598], ["N", 0.0, 0.5, 0.5444], ["N", 0.1667, 0.8333, 0.5444], ["N", 0.0, 0.0, 0.5444], ["N", 0.1667, 0.3333, 0.5444], ["N", 0.3333, 0.6667, 0.5444], ["N", 0.3333, 0.1667, 0.5444], ["N", 0.5, 0.5, 0.5444], ["N", 0.6667, 0.8333, 0.5444], ["N", 0.5, 0.0, 0.5444], ["N", 0.6667, 0.3333, 0.5444], ["N", 0.8333, 0.6667, 0.5444], ["N", 0.8333, 0.1667, 0.5444], ["Ga", 0.0, 0.5, 0.5015], ["Ga", 0.1667, 0.8333, 0.5015], ["Ga", 0.0, 0.0, 0.5015], ["Ga", 0.1667, 0.3333, 0.5015], ["Ga", 0.3333, 0.6667, 0.5015], ["Ga", 0.3333, 0.1667, 0.5015], ["Ga", 0.5, 0.5, 0.5015], ["Ga", 0.6667, 0.8333, 0.5015], ["Ga", 0.5, 0.0, 0.5015], ["Ga", 0.6667, 0.3333, 0.5015], ["Ga", 0.8333, 0.6667, 0.5015], ["Ga", 0.8333, 0.1667, 0.5015], ["N", 0.1667, 0.6667, 0.4874], ["N", 0.3333, 1.0, 0.4874], ["N", 0.1667, 0.1667, 0.4874], ["N", 0.3333, 0.5, 0.4874], ["N", 0.5, 0.8333, 0.4874], ["N", 0.5, 0.3333, 0.4874], ["N", 0.6667, 0.6667, 0.4874], ["N", 0.8333, 1.0, 0.4874], ["N", 0.6667, 0.1667, 0.4874], ["N", 0.8333, 0.5, 0.4874], ["N", 0.0, 0.8333, 0.4874], ["N", 1.0, 0.3333, 0.4874], ["Ga", 0.1667, 0.6667, 0.4445], ["Ga", 0.3333, 1.0, 0.4445], ["Ga", 0.1667, 0.1667, 0.4445], ["Ga", 0.3333, 0.5, 0.4445], ["Ga", 0.5, 0.8333, 0.4445], ["Ga", 0.5, 0.3333, 0.4445], ["Ga", 0.6667, 0.6667, 0.4445], ["Ga", 0.8333, 1.0, 0.4445], ["Ga", 0.6667, 0.1667, 0.4445], ["Ga", 0.8333, 0.5, 0.4445], ["Ga", 0.0, 0.8333, 0.4445], ["Ga", 1.0, 0.3333, 0.4445], ["N", 0.0, 0.5, 0.4305], ["N", 0.1667, 0.8333, 0.4305], ["N", 0.0, 0.0, 0.4305], ["N", 0.1667, 0.3333, 0.4305], ["N", 0.3333, 0.6667, 0.4305], ["N", 0.3333, 0.1667, 0.4305], ["N", 0.5, 0.5, 0.4305], ["N", 0.6667, 0.8333, 0.4305], ["N", 0.5, 0.0, 0.4305], ["N", 0.6667, 0.3333, 0.4305], ["N", 0.8333, 0.6667, 0.4305], ["N", 0.8333, 0.1667, 0.4305], ["Ga", 0.0, 0.5, 0.3875], ["Ga", 0.1667, 0.8333, 0.3875], ["Ga", 0.0, 0.0, 0.3875], ["Ga", 0.1667, 0.3333, 0.3875], ["Ga", 0.3333, 0.6667, 0.3875], ["Ga", 0.3333, 0.1667, 0.3875], ["Ga", 0.5, 0.5, 0.3875], ["Ga", 0.6667, 0.8333, 0.3875], ["Ga", 0.5, 0.0, 0.3875], ["Ga", 0.6667, 0.3333, 0.3875], ["Ga", 0.8333, 0.6667, 0.3875], ["Ga", 0.8333, 0.1667, 0.3875], ["N", 0.1667, 0.6667, 0.3735], ["N", 0.3333, 1.0, 0.3735], ["N", 0.1667, 0.1667, 0.3735], ["N", 0.3333, 0.5, 0.3735], ["N", 0.5, 0.8333, 0.3735], ["N", 0.5, 0.3333, 0.3735], ["N", 0.6667, 0.6667, 0.3735], ["N", 0.8333, 1.0, 0.3735], ["N", 0.6667, 0.1667, 0.3735], ["N", 0.8333, 0.5, 0.3735], ["N", 0.0, 0.8333, 0.3735], ["N", 1.0, 0.3333, 0.3735], ["H", 0.3333, 1.0, 0.3511], ["H", 0.1667, 0.1667, 0.3511], ["H", 0.3333, 0.5, 0.3511], ["H", 0.5, 0.8333, 0.3511], ["H", 0.6667, 0.6667, 0.3511], ["H", 0.6667, 0.1667, 0.3511], ["H", 0.8333, 0.5, 0.3511], ["H", 0.0, 0.8333, 0.3511], ["H", 1.0, 0.3333, 0.3511], ["Ga", 0.0028, 0.502, 0.0014], ["Ga", 0.1703, 0.8334, 0.9997], ["Ga", 0.0001, 1.0, 0.0048], ["Ga", 0.1642, 0.3318, 0.9992], ["Ga", 0.3346, 0.6644, 0.9964], ["Ga", 0.3246, 0.1554, 0.0007], ["Ga", 0.4904, 0.4799, 0.9985], ["Ga", 0.6644, 0.8338, 0.0038], ["Ga", 0.4988, 0.0, 0.0021], ["Ga", 0.6647, 0.3303, 0.9983], ["Ga", 0.831, 0.6711, 0.9979], ["Ga", 0.8369, 0.1691, 0.9984], ["N", 0.171, 0.6664, 0.0137], ["N", 0.3321, 0.9961, 0.0163], ["N", 0.1666, 0.1695, 0.0147], ["N", 0.3332, 0.4972, 0.0122], ["N", 0.4957, 0.8298, 0.0142], ["N", 0.4964, 0.322, 0.0146], ["N", 0.6587, 0.6578, 0.0125], ["N", 0.8321, 0.0028, 0.016], ["N", 0.6705, 0.1678, 0.0131], ["N", 0.8323, 0.5028, 0.0117], ["N", 0.0001, 0.8294, 0.014], ["N", 0.0007, 0.3337, 0.0147], ["Ga", 0.1684, 0.6672, 0.0564], ["Ga", 0.3329, 0.9995, 0.0578], ["Ga", 0.1679, 0.1685, 0.0574], ["Ga", 0.3334, 0.5002, 0.0559], ["Ga", 0.4979, 0.8322, 0.057], ["Ga", 0.4996, 0.3316, 0.0569], ["Ga", 0.6653, 0.6642, 0.0564], ["Ga", 0.833, 0.0018, 0.058], ["Ga", 0.6679, 0.1674, 0.0563], ["Ga", 0.8329, 0.5005, 0.056], ["Ga", 0.0003, 0.8316, 0.057], ["Ga", 0.0001, 0.3328, 0.057], ["N", 0.0, 0.5, 0.071], ["N", 0.1667, 0.8333, 0.071], ["N", 0.0, 0.0, 0.071], ["N", 0.1667, 0.3333, 0.071], ["N", 0.3333, 0.6667, 0.071], ["N", 0.3333, 0.1667, 0.071], ["N", 0.5, 0.5, 0.071], ["N", 0.6667, 0.8333, 0.071], ["N", 0.5, 0.0, 0.071], ["N", 0.6667, 0.3333, 0.071], ["N", 0.8333, 0.6667, 0.071], ["N", 0.8333, 0.1667, 0.071], ["Ga", 0.0, 0.5, 0.1139], ["Ga", 0.1667, 0.8333, 0.1139], ["Ga", 0.0, 0.0, 0.1139], ["Ga", 0.1667, 0.3333, 0.1139], ["Ga", 0.3333, 0.6667, 0.1139], ["Ga", 0.3333, 0.1667, 0.1139], ["Ga", 0.5, 0.5, 0.1139], ["Ga", 0.6667, 0.8333, 0.1139], ["Ga", 0.5, 0.0, 0.1139], ["Ga", 0.6667, 0.3333, 0.1139], ["Ga", 0.8333, 0.6667, 0.1139], ["Ga", 0.8333, 0.1667, 0.1139], ["N", 0.1667, 0.6667, 0.128], ["N", 0.3333, 1.0, 0.128], ["N", 0.1667, 0.1667, 0.128], ["N", 0.3333, 0.5, 0.128], ["N", 0.5, 0.8333, 0.128], ["N", 0.5, 0.3333, 0.128], ["N", 0.6667, 0.6667, 0.128], ["N", 0.8333, 1.0, 0.128], ["N", 0.6667, 0.1667, 0.128], ["N", 0.8333, 0.5, 0.128], ["N", 0.0, 0.8333, 0.128], ["N", 1.0, 0.3333, 0.128], ["Ga", 0.1667, 0.6667, 0.1709], ["Ga", 0.3333, 1.0, 0.1709], ["Ga", 0.1667, 0.1667, 0.1709], ["Ga", 0.3333, 0.5, 0.1709], ["Ga", 0.5, 0.8333, 0.1709], ["Ga", 0.5, 0.3333, 0.1709], ["Ga", 0.6667, 0.6667, 0.1709], ["Ga", 0.8333, 1.0, 0.1709], ["Ga", 0.6667, 0.1667, 0.1709], ["Ga", 0.8333, 0.5, 0.1709], ["Ga", 0.0, 0.8333, 0.1709], ["Ga", 1.0, 0.3333, 0.1709], ["N", 0.0, 0.5, 0.1849], ["N", 0.1667, 0.8333, 0.1849], ["N", 0.0, 0.0, 0.1849], ["N", 0.1667, 0.3333, 0.1849], ["N", 0.3333, 0.6667, 0.1849], ["N", 0.3333, 0.1667, 0.1849], ["N", 0.5, 0.5, 0.1849], ["N", 0.6667, 0.8333, 0.1849], ["N", 0.5, 0.0, 0.1849], ["N", 0.6667, 0.3333, 0.1849], ["N", 0.8333, 0.6667, 0.1849], ["N", 0.8333, 0.1667, 0.1849], ["Ga", 0.0, 0.5, 0.2279], ["Ga", 0.1667, 0.8333, 0.2279], ["Ga", 0.0, 0.0, 0.2279], ["Ga", 0.1667, 0.3333, 0.2279], ["Ga", 0.3333, 0.6667, 0.2279], ["Ga", 0.3333, 0.1667, 0.2279], ["Ga", 0.5, 0.5, 0.2279], ["Ga", 0.6667, 0.8333, 0.2279], ["Ga", 0.5, 0.0, 0.2279], ["Ga", 0.6667, 0.3333, 0.2279], ["Ga", 0.8333, 0.6667, 0.2279], ["Ga", 0.8333, 0.1667, 0.2279], ["N", 0.1667, 0.6667, 0.2419], ["N", 0.3333, 1.0, 0.2419], ["N", 0.1667, 0.1667, 0.2419], ["N", 0.3333, 0.5, 0.2419], ["N", 0.5, 0.8333, 0.2419], ["N", 0.5, 0.3333, 0.2419], ["N", 0.6667, 0.6667, 0.2419], ["N", 0.8333, 1.0, 0.2419], ["N", 0.6667, 0.1667, 0.2419], ["N", 0.8333, 0.5, 0.2419], ["N", 0.0, 0.8333, 0.2419], ["N", 1.0, 0.3333, 0.2419], ["H", 0.3333, 1.0, 0.2643], ["H", 0.1667, 0.1667, 0.2643], ["H", 0.3333, 0.5, 0.2643], ["H", 0.5, 0.8333, 0.2643], ["H", 0.6667, 0.6667, 0.2643], ["H", 0.6667, 0.1667, 0.2643], ["H", 0.8333, 0.5, 0.2643], ["H", 0.0, 0.8333, 0.2643], ["H", 1.0, 0.3333, 0.2643], ["O", 0.1991, 0.3069, 0.6563], ["O", 0.168, 0.8892, 0.6552], ["O", 0.7042, 0.3773, 0.7293], ["Si", 0.3219, 0.1692, 0.8187], ["O", 0.5065, 0.685, 0.8435], ["Tb", 0.8255, 0.9465, 0.86], ["O", 0.8199, 0.7215, 0.9572], ["O", 0.4784, 0.9981, 0.9623], ["Si", 0.3386, 0.9925, 0.9461], ["O", 0.6191, 0.4268, 0.8454], ["O", 0.2568, 0.0708, 0.9643], ["O", 0.0411, 0.4011, 0.9124], ["Si", 0.5151, 0.3149, 0.9389], ["O", 0.8704, 0.2172, 0.9583], ["Si", 0.8321, 0.0089, 0.6663], ["O", 0.1204, 0.3043, 0.7638], ["Si", 0.1874, 0.2414, 0.8687], ["O", 0.3317, 0.8368, 0.7816], ["Tb", 0.1485, 0.7413, 0.816], ["O", 0.0213, 0.1382, 0.8766], ["Tb", 0.2042, 0.1587, 0.7618], ["O", 0.3579, 0.6706, 0.8952], ["O", 0.6206, 0.479, 0.7707], ["O", 0.861, 0.6821, 0.6573], ["O", 0.9723, 0.0117, 0.6533], ["O", 0.6916, 0.8758, 0.964], ["O", 0.259, 0.2887, 0.9009], ["Tb", 0.2249, 0.6696, 0.7455], ["O", 0.9632, 0.7926, 0.769], ["O", 0.8574, 0.9316, 0.9169], ["O", 0.3454, 0.8994, 0.9163], ["O", 0.4025, 0.5994, 0.7855], ["O", 0.3373, 0.8458, 0.7157], ["Tb", 0.5401, 0.5241, 0.8153], ["Si", 0.1118, 0.327, 0.7286], ["Si", 0.7899, 0.1795, 0.8123], ["O", 0.334, 0.3092, 0.8037], ["O", 0.599, 0.877, 0.758], ["O", 0.4347, 0.385, 0.9604], ["Si", 0.0114, 0.3535, 0.9466], ["O", 0.9052, 0.6544, 0.8119], ["Tb", 0.5754, 0.6608, 0.7501], ["O", 0.7134, 0.02, 0.8252], ["O", 0.4237, 0.1528, 0.9267], ["O", 0.0141, 0.6131, 0.7267], ["Tb", 0.8766, 0.5391, 0.7648], ["Tb", 0.4678, 0.0386, 0.7407], ["O", 0.5555, 0.4207, 0.9116], ["Si", 0.8757, 0.7795, 0.8017], ["Tb", 0.3873, 0.4993, 0.9229], ["Tb", 0.0462, 0.7043, 0.6824], ["O", 0.2007, 0.372, 0.8509], ["O", 0.9656, 0.0091, 0.751], ["Si", 0.5624, 0.3766, 0.7413], ["Si", 0.9454, 0.8631, 0.7381], ["O", 0.6899, 0.8667, 0.6527], ["O", 0.4346, 0.2227, 0.7516], ["Si", 0.0321, 0.8109, 0.8837], ["Tb", 0.0963, 0.1022, 0.9264], ["O", 0.0765, 0.5574, 0.782], ["Si", 0.4775, 0.1498, 0.6668], ["Tb", 0.8068, 0.3115, 0.692], ["O", 0.9684, 0.9919, 0.9656], ["Tb", 0.1728, 0.6675, 0.9254], ["Tb", 0.7934, 0.0616, 0.743], ["Tb", 0.4904, 0.8565, 0.6849], ["O", 0.7092, 0.7242, 0.7948], ["O", 0.7922, 0.7356, 0.7279], ["O", 0.6019, 0.8867, 0.8829], ["O", 0.5185, 0.6947, 0.7053], ["O", 0.4688, 0.1702, 0.8249], ["O", 0.993, 0.6723, 0.9042], ["O", 0.8262, 0.148, 0.6563], ["O", 0.3528, 0.6586, 0.9554], ["O", 0.9568, 0.2577, 0.82], ["Si", 0.6077, 0.2761, 0.8461], ["O", 0.2613, 0.1593, 0.8528], ["O", 0.4114, 0.12, 0.6989], ["O", 0.4854, 0.0155, 0.653], ["O", 0.1425, 0.3282, 0.9575], ["O", 0.2242, 0.0382, 0.7986], ["O", 0.5722, 0.1904, 0.8759], ["O", 0.3634, 0.1781, 0.65], ["O", 0.3431, 0.6664, 0.6582], ["O", 0.2038, 0.829, 0.96], ["O", 0.1217, 0.5559, 0.8395], ["O", 0.752, 0.284, 0.8328], ["Tb", 0.6991, 0.6954, 0.6825], ["O", 0.5113, 0.4604, 0.7196], ["Tb", 0.996, 0.3758, 0.8624], ["Tb", 0.3524, 0.4797, 0.6843], ["O", 0.6337, 0.285, 0.6584], ["O", 0.8745, 0.7776, 0.875], ["O", 0.1301, 0.954, 0.9031], ["O", 0.533, 0.5314, 0.6552], ["O", 0.9516, 0.2712, 0.719], ["Tb", 0.5114, 0.8335, 0.8027], ["Si", 0.4581, 0.7648, 0.867], ["Si", 0.8256, 0.8725, 0.9496], ["O", 0.1406, 0.8365, 0.8578], ["O", 0.6447, 0.0872, 0.7117], ["O", 0.2146, 0.49, 0.7206], ["O", 0.649, 0.3424, 0.9585], ["O", 0.8125, 0.9629, 0.6996], ["O", 0.7502, 0.1818, 0.7784], ["Tb", 0.7483, 0.6213, 0.9102], ["O", 0.968, 0.4883, 0.6607], ["O", 0.391, 0.844, 0.8481], ["Tb", 0.3583, 0.0164, 0.8757], ["O", 0.0643, 0.9012, 0.7131], ["Tb", 0.1775, 0.4386, 0.8041], ["Tb", 0.176, 0.0865, 0.6795], ["Tb", 0.5331, 0.8486, 0.9291], ["O", 0.032, 0.4999, 0.9612], ["O", 0.9273, 0.9138, 0.822], ["O", 0.1858, 0.2408, 0.7148], ["O", 0.5935, 0.6792, 0.9209]]}, "definitions": "The barrier for holes is the channel's valence edge less the insulator's, and that for electrons is the insulator's conduction edge less the channel's. By our own rule, the glass's valence edge passes over one filled level for every 20 anions, which in oxides usually puts it 0.2 to 0.7 eV under the highest, and with nitrogen can put it further. Its conduction edge passes over up to as many empty levels that are spread over fewer than ten atoms.", "run_times": ["r²SCAN and HSE06 on the channel's crystal in our DFT code (4 atoms): 11 s on 16 vCPUs (Intel Xeon).", "melt, quench and vibrations of the glass with PET-MAD, 6 runs (108 atoms): 1,714 to 2,424 s each on 4 vCPUs (AMD EPYC).", "r²SCAN relaxation of the glass in our DFT code, 6 runs (108 atoms): 284 to 584 s each on 16 vCPUs (Intel Xeon).", "levels of the glass in our DFT code, once with HSE06 and twice with dielectric-dependent PBE0, 6 runs (108 atoms): 328 to 396 s each on 16 vCPUs (Intel Xeon).", "melt and quench of the insulator on the channel with PET-MAD, 10 runs (285 atoms): 568 to 1,985 s each on 16 vCPUs (AMD EPYC, Intel Xeon).", "r²SCAN relaxation of the stack in our DFT code, 10 runs (375 atoms): 320 to 768 s each on 16 vCPUs (AMD EPYC, Intel Xeon)."]}